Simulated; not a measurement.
{"formula": "MgGa2SnAs4", "space_group": "I-42m", "property": "point defect", "of": {"defect": "Mg vacancy"}, "method": {"name": "HSE06 supercell at one k-point, with the atoms held where r²SCAN+rVV10 left them after a search in PBEsol, and corrected for its size", "program": "VASP 6.6.1, with our DFT code for the band gap and the permittivities, and pydefect 0.10.1 for the correction", "known_error": "This sort of defect wasn't checked systematically, but donors' levels deeper than 0.1 eV were 0.3 eV from measured ones on average, and anion vacancies' 0.5 eV."}, "notes": ["Charges from +4 to −2 were calculated, in a supercell of 48 atoms whose images lie 10.9 Å apart. There, at one mean-value k-point, away from Γ, VASP relaxed 26 defect structures with PBEsol, and then, with r²SCAN+rVV10, the best at each charge that the defect held. A relaxation stops, often at its first step in the second functional, once it is predicted to gain under 4 meV more in the first or 8 meV in the second, and that gain is counted. One that runs out of steps may have up to 50 meV left. The size correction (after Kumagai and Oba) uses a static permittivity of 13.2 to 13.4 by axis.", "At a charge of 0 or above, the vacancy's holes can bond the anions around it in many ways. So further starting structures brought those anions together, or moved one towards the empty site. The most promising new structures, if any, were also relaxed in r²SCAN+rVV10, and count where it finds them clearly lower. A still lower one isn't ruled out.", "The remaining notes are on the crystal's structure and ground state.", "With spin–orbit coupling a gap in r²SCAN+rVV10 is usually too narrow, so it needn't be nearer the real one than the gap without."], "caution": "Some of these results are doubtful; see the notes after them.", "structure": {"cell": {"a": 5.819, "c": 11.735}, "sites": [["Mg", "2a", 0, 0, 0], ["Ga", "4d", 0, 0.5, 0.25], ["Sn", "2b", 0, 0, 0.5], ["As", "8i", 0.2471, 0.2471, 0.1333]], "relaxed_in": "r²SCAN+rVV10", "starting_structure": "a calculated one from the Alexandria database"}, "values": {"host_band_gap_eV": 1.17}, "ground_state": {"method": "r²SCAN+rVV10", "program": "our DFT code", "energy_above_hull_meV_per_atom": 24, "magnetic_order": "none"}, "notes_on_the_results": {"notes": ["VASP then ran HSE06 on six of the defect's structures and on the perfect cell, with the atoms held. Those are the states that were stable in r²SCAN or might become so, and the hybrid hasn't tested any other charge. The valence-band top is the perfect cell's highest level, moved by r²SCAN's step from its k-point to the true top, and the gap of 1.2 eV is HSE06's by our DFT code. These values leave out spin–orbit coupling, which narrows the ground state's gap by 0.10 eV.", "The study in r²SCAN has these doubts. The closed shell at a charge of 0 came out unstable beside a stable open one, from whose structure it wasn't started. So a lower form or spin of it may have been missed, and its energy and levels aren't settled. That charge may be the lowest in mid-gap, so the energy there isn't settled. The hybrid ran only on its structures, so a level beside a charge of 0 isn't settled here either.", "As the Fermi level rises through the gap, the defect's charge seems to go from +2 to −1, then −2. (+2/−1) isn't settled, and came out 0.45 eV above the valence-band top and 0.72 eV below the conduction-band bottom. It takes more than one electron at once (negative U), and there the charge +1 lies 0.39 eV higher and 0 lies 0.35 eV higher. (−1/−2) lies 0.56 eV above the valence-band top and 0.61 eV below the conduction-band bottom.", "Counting from the valence-band top, the study from r²SCAN+rVV10's energies, in the same gap, has (+2/−1) at 0.32 eV; (−1/−2) at 0.34 eV. Not all of that study's levels are settled.", "At a charge of −2, its 4 nearest As (at first 2.57 Å away) move about 0.3 Å inwards. At a charge of −1, with one unpaired electron and 57% of the atoms' spin on two As, its 4 nearest As (at first 2.57 Å away) move about 0.25 Å inwards. At a charge of +2, one As atom nearby moves 2.3 Å, into the empty site, and then has 3 As at 2.51 to 2.61 Å.", "At a charge of +2 it has in effect become As on Mg's site beside a vacancy of As. No barrier to that change was calculated, so a plain vacancy may persist, with other levels. Only the nearest neighbours are listed, so longer bonds may be left out.", "The remaining notes are on the crystal's structure and ground state.", "At its size, the gap in r²SCAN+rVV10 is typically 20 to 40% too narrow, by our tests, and can be under half the real one."]}, "run_times": {"this_property": ["Our DFT code, r²SCAN single point, 2 runs (8 atoms): 5 s (75 k-points) and 13 s (200 k-points) on 4 vCPUs (Intel Xeon).", "Our DFT code, r²SCAN single point with band energies, 3 runs (8 atoms): from 6 s (5×5×5 k-mesh, bands at 4 k-points) to 12 s (147 k-points, bands at 70 k-points) on 4 vCPUs, summing to 28 s.", "Our DFT code, HSE06 single point with band energies (8 atoms, 75 k-points, bands at 1 k-point): 58 s on 16 vCPUs (Intel Xeon).", "Our DFT code, r²SCAN DFPT Γ-point phonons, permittivity and Born charges with their ground state (8 atoms, 147 k-points, further k-points of its own for the field's response): 62 s on 16 vCPUs (AMD EPYC).", "pydefect, finite-size charge corrections, 31 runs: 2 to 3 s each on 4 vCPUs (Intel Xeon), summing to 77 s.", "Its runs, timed or not, include those on the perfect crystal, and the semilocal search for the defect's structures."]}}